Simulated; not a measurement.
{"formula": "PaCl4", "space_group": "I4_1/a", "property": "band gap", "method": {"name": "HSE06, without phonons or spin–orbit coupling", "program": "dft", "known_error": "We have no test on such magnets, and in our tests on four magnetic dioxides of actinides HSE06 missed the measured gap by 0.3 eV on average."}, "notes": ["HSE06's band edges were sought on its k-mesh, at points where the ground state's bands lie at or near their edges, and where its own levels pointed to a narrower gap. So a place that symmetry doesn't fix is usually taken from those bands, and is only rough.", "Spin–orbit coupling, which is left out, splits a partly filled f shell, and may change this gap markedly.", "Coordinates of k are in the reciprocal axes of the conventional cell.", "The remaining notes are on the crystal's structure and ground state.", "Few compounds of Pa have been made, so a missing competing phase is likelier than usual.", "A partly filled 5f shell has several states in r²SCAN, and a calculation can end in one that is up to 0.1 eV per atom above the lowest, with another gap and another ranking of the magnetic orders.", "r²SCAN puts the filled 5f levels of protactinium too high and the empty ones too low, so the real gap may be much wider than r²SCAN's, as it was by 1.5 to 2 eV in our tests of three dioxides.", "r²SCAN+rVV10 can choose the wrong magnetic order, or give one to a crystal that really has none."], "caution": "Some of these results are doubtful; see the notes after them.", "structure": {"origin_choice": 2, "cell": {"a": 6.322, "c": 12.791}, "sites": [["Pa", "4a", 0, 0.25, 0.125], ["Cl", "16f", 0.1632, 0.0282, 0.2995]], "relaxed_in": "r²SCAN+rVV10", "starting_structure": "a guess, made by putting other elements into another crystal's structure, and relaxing or resizing it with learned potentials"}, "values": {"band_gap_eV": 2.87, "gap_type": "direct", "valence_top_at": "near k = (0.22, 0.53, 0)", "conduction_bottom_at": "near k = (0.22, 0.53, 0)", "least_direct_gap_eV": 2.87, "band_gap_with_spin_orbit_eV": null}, "ground_state": {"method": "r²SCAN+rVV10", "program": "dft", "energy_above_hull_meV_per_atom": 0, "band_gap_eV": 0.72, "band_gap_with_spin_orbit_eV": 0.58, "magnetic_order": "ferromagnetic"}, "notes_on_the_results": {"notes": ["Both edges belong to the majority spin.", "HSE06's state is the lower of two that were found with the d or f orbitals filled differently, by 131 meV per atom.", "HSE06 with spin–orbit coupling isn't set up here for magnets. The change that the coupling makes in r²SCAN+rVV10 would leave a gap of 2.73 eV, but what it does to this partly filled shell there needn't hold in HSE06.", "The remaining notes are on the crystal's structure and ground state.", "The ground state's moments on protactinium are the spins alone, without the orbital moments that spin–orbit coupling brings. The real moments on protactinium, and their order, may be quite different, or they may vanish."]}, "run_times": {"this_property": ["HSE06 single point with band energies, 2 runs (10 atoms, 32 k-points, bands at 6 k-points, spin-polarised): 84 s to 3.4 min each on 16 vCPUs.", "PBEsol+U single point, 6 runs (10 atoms, 16 k-points, spin-polarised): 8 to 40 s each on 4 vCPUs (Intel Xeon), summing to 2.2 min.", "PBEsol+U search for the lowest filling of the orbitals (10 atoms, 16 k-points, spin-polarised, light settings): 3.9 min on 4 vCPUs (Intel Xeon).", "Together these used 1.7 vCPU-hours."]}}